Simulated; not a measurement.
{"material": "MgS₀.₈₇₅Se₀.₁₂₅/In₀.₀₆₂₅Al₀.₆₂₅Ga₀.₃₁₂₅As₀.₉₃₇₅Sb₀.₀₆₂₅ on Ge(110)", "family": "junctions between semiconductors of different families", "design": {"substrate": "Ge", "face": "110", "first": "MgS0.875Se0.125", "second": "In0.0625Al0.625Ga0.3125As0.9375Sb0.0625"}, "junction": "MgS₀.₈₇₅Se₀.₁₂₅/In₀.₀₆₂₅Al₀.₆₂₅Ga₀.₃₁₂₅As₀.₉₃₇₅Sb₀.₀₆₂₅ on Ge(110)", "substrate": "Ge", "face": "110", "method": "VASP. Each layer is strained to the substrate's lattice and relaxed in r²SCAN+rVV10. Its band edges are HSE06's, plus the shift that spin–orbit coupling gives the valence edge in r²SCAN. A superlattice of the two, relaxed in r²SCAN, lines them up. An alloy's conduction edge is the centre of its lowest unfolded valley. Its valence edge comes from the centre of its cell's three top levels, split again by the standard three-band formula, with its parents' calculated splitting under this strain and the cell's own strength of spin–orbit coupling.", "check_against_measurements": {"summary": "Against 14 measured junctions between families, the barrier for holes missed by 0.38 eV on average and by up to 0.75. Ten have germanium or its tin alloy as one side, six of them from one laboratory, and all ten steps came out too large in size. Only two join a III–V to a II–VI, and both came out about 0.2 eV too small. The other two, with silicon and copper chloride, came out 0.6 eV too small, and silicon-rich layers were left out of these rules after that was seen. Ten were measured on (001), where the offset depends on the interface's make-up, and all were calculated on (110). Barriers for electrons missed by 0.34 on average, their changes were no better than predicting none, and the gaps weren't scored.", "properties": {"barrier for holes": {"bar": "missed, with values 0.38 eV off on average against a bar of 0.34, though its error in a change is 0.17 where predicting no change has 0.49", "least_change_taken_as_resolved": "0.65 eV"}}, "failed": {"barrier for electrons": "an error in a change of 0.34 eV, against a bar of 0.17 and 0.33 for predicting no change"}}, "limits": "The atoms are at rest and the interfaces abrupt. Each layer is taken as coherent and uniform, whether or not it could be grown so. This method's gaps are mostly too small, by up to about 0.3 eV in cubic III–V compounds, 0.5 in cubic II–VI ones and 0.9 in ZnO, so it can close a narrow gap that is really open. Real interfaces between families mix and dope each other, which is left out. Against the centre of the top levels in cells of 256 atoms, in r²SCAN without spin–orbit coupling, an alloy's valence edge was mostly within 0.04 eV, but up to 0.12 too low in alloys of very unlike anions, whose highest, partly localised level lay up to 0.18 above it. The small cell also mixes the valleys, so the conduction edge can lie 0.3 eV above the cell's lowest level, and is then uncertain by about 0.1.", "definition": "A barrier is the step in energy that a carrier meets in passing from the first layer into the second, as the mean of the superlattice's two interfaces. For electrons it is the second layer's conduction edge less the first's, and for holes the first layer's valence edge less the second's.", "barriers_eV": {"HSE06": {"electrons": -0.126, "holes": -2.356}, "HSE06 with spin–orbit coupling": {"electrons": -0.126, "holes": -2.395}}, "alignment_as_calculated": "of type I, with both carriers in the second layer, though its smaller barrier is near enough to zero for the method's error to change the type", "first_layer": {"material": "MgS0.875Se0.125", "cell": "one special quasirandom structure of 32 atoms", "unstrained_a_by_Vegards_law_A": 5.683, "mean_strain_in_plane_percent": -0.58, "strain_along_growth_axis_percent": 0.54, "mean_tensile_stress_in_plane_GPa": -0.6, "mean_bond_lengths_A": {"Mg–S": 2.445, "Mg–Se": 2.535}, "band_gap_eV": {"HSE06": 4.293, "HSE06 with spin–orbit coupling": 4.235}, "HSE06_valleys_above_conduction_edge_eV": {"Γ": [0.0], "X": [0.32, 0.33, 0.31], "Δ": [0.52, 0.53, 0.51], "L": [1.73, 1.73, 1.67, 1.68]}, "splitting_of_top_two_valence_bands_from_its_parents_under_this_strain_eV": 0.041, "small_cells_own_highest_level_above_the_valence_edge_eV": 0.018, "structure_before_relaxing": {"cell_A": [[7.99, 0.0, 0.0], [0.0, 11.3, 0.0], [0.0, 0.0, 8.065]], "symbols": ["Mg", "S", "Mg", "S", "Mg", "S", "Mg", "S", "Mg", "S", "Mg", "S", "Mg", "S", "Mg", "S", "Mg", "S", "Mg", "S", "Mg", "Se", "Mg", "S", "Mg", "S", "Mg", "S", "Mg", "S", "Mg", "Se"], "positions_A": [[0.0, 0.0, 1.008], [0.0, 1.412, 3.024], [1.998, 2.825, 3.024], [1.998, 4.238, 1.008], [0.0, 0.0, 5.041], [0.0, 1.412, 7.057], [1.998, 2.825, 7.057], [1.998, 4.238, 5.041], [0.0, 5.65, 1.008], [0.0, 7.062, 3.024], [1.998, 8.475, 3.024], [1.998, 9.888, 1.008], [0.0, 5.65, 5.041], [0.0, 7.062, 7.057], [1.998, 8.475, 7.057], [1.998, 9.888, 5.041], [3.995, 0.0, 1.008], [3.995, 1.412, 3.024], [5.993, 2.825, 3.024], [5.993, 4.238, 1.008], [3.995, 0.0, 5.041], [3.995, 1.412, 7.057], [5.993, 2.825, 7.057], [5.993, 4.238, 5.041], [3.995, 5.65, 1.008], [3.995, 7.062, 3.024], [5.993, 8.475, 3.024], [5.993, 9.888, 1.008], [3.995, 5.65, 5.041], [3.995, 7.062, 7.057], [5.993, 8.475, 7.057], [5.993, 9.888, 5.041]]}, "structure_after_relaxing": {"cell_A": [[7.99, 0.0, 0.0], [0.0, 11.3, 0.0], [0.0, 0.0, 8.08]], "symbols": ["Mg", "S", "Mg", "S", "Mg", "S", "Mg", "S", "Mg", "S", "Mg", "S", "Mg", "S", "Mg", "S", "Mg", "S", "Mg", "S", "Mg", "Se", "Mg", "S", "Mg", "S", "Mg", "S", "Mg", "S", "Mg", "Se"], "positions_A": [[0.003, 0.028, 0.986], [0.007, 1.429, 3.009], [1.996, 2.852, 3.054], [1.99, 4.239, 1.041], [0.057, 0.041, 5.024], [0.006, 1.429, 7.051], [1.939, 2.909, 7.088], [1.991, 4.268, 5.052], [0.003, 5.635, 1.032], [0.014, 7.038, 3.016], [1.995, 8.459, 3.008], [1.986, 9.881, 1.018], [0.001, 5.683, 5.042], [0.014, 7.028, 7.098], [1.994, 8.476, 7.091], [1.981, 9.836, 5.04], [3.997, -0.028, 1.092], [3.986, 1.43, 3.05], [5.993, 2.839, 3.042], [6.0, 4.235, 1.022], [3.936, -0.018, 5.014], [3.99, 1.429, 7.092], [6.052, 2.903, 7.049], [5.999, 4.274, 5.029], [3.992, 5.625, 0.989], [3.981, 7.032, 2.991], [5.996, 8.403, 2.95], [6.008, 9.881, 1.017], [3.994, 5.678, 5.029], [3.979, 7.036, 7.074], [5.993, 8.414, 7.15], [6.007, 9.835, 5.042]]}}, "second_layer": {"material": "In0.0625Al0.625Ga0.3125As0.9375Sb0.0625", "cell": "one special quasirandom structure of 32 atoms", "unstrained_a_by_Vegards_law_A": 5.717, "mean_strain_in_plane_percent": -1.17, "strain_along_growth_axis_percent": 0.78, "mean_tensile_stress_in_plane_GPa": -1.9, "mean_bond_lengths_A": {"Al–As": 2.445, "Al–Sb": 2.589, "Ga–As": 2.448, "Ga–Sb": 2.581, "In–As": 2.585}, "band_gap_eV": {"HSE06": 1.811, "HSE06 with spin–orbit coupling": 1.715}, "HSE06_valleys_above_conduction_edge_eV": {"X": [0.1, 0.1, 0.0], "Δ": [0.19, 0.19, 0.08], "Γ": [0.24], "L": [0.5, 0.53, 0.34, 0.34]}, "splitting_of_top_two_valence_bands_from_its_parents_under_this_strain_eV": 0.088, "small_cells_own_highest_level_above_the_valence_edge_eV": 0.011, "structure_before_relaxing": {"cell_A": [[7.99, 0.0, 0.0], [0.0, 11.3, 0.0], [0.0, 0.0, 8.142]], "symbols": ["Al", "As", "Al", "As", "Al", "As", "Al", "As", "Al", "As", "Al", "As", "Ga", "As", "Ga", "As", "Al", "As", "Al", "As", "Ga", "Sb", "Al", "As", "Ga", "As", "Al", "As", "In", "As", "Ga", "As"], "positions_A": [[0.0, 0.0, 1.018], [0.0, 1.412, 3.053], [1.998, 2.825, 3.053], [1.998, 4.238, 1.018], [0.0, 0.0, 5.089], [0.0, 1.412, 7.125], [1.998, 2.825, 7.125], [1.998, 4.238, 5.089], [0.0, 5.65, 1.018], [0.0, 7.062, 3.053], [1.998, 8.475, 3.053], [1.998, 9.888, 1.018], [0.0, 5.65, 5.089], [0.0, 7.062, 7.125], [1.998, 8.475, 7.125], [1.998, 9.888, 5.089], [3.995, 0.0, 1.018], [3.995, 1.412, 3.053], [5.993, 2.825, 3.053], [5.993, 4.238, 1.018], [3.995, 0.0, 5.089], [3.995, 1.412, 7.125], [5.993, 2.825, 7.125], [5.993, 4.238, 5.089], [3.995, 5.65, 1.018], [3.995, 7.062, 3.053], [5.993, 8.475, 3.053], [5.993, 9.888, 1.018], [3.995, 5.65, 5.089], [3.995, 7.062, 7.125], [5.993, 8.475, 7.125], [5.993, 9.888, 5.089]]}, "structure_after_relaxing": {"cell_A": [[7.99, 0.0, 0.0], [0.0, 11.3, 0.0], [0.0, 0.0, 8.148]], "symbols": ["Al", "As", "Al", "As", "Al", "As", "Al", "As", "Al", "As", "Al", "As", "Ga", "As", "Ga", "As", "Al", "As", "Al", "As", "Ga", "Sb", "Al", "As", "Ga", "As", "Al", "As", "In", "As", "Ga", "As"], "positions_A": [[-0.0, 0.006, 1.021], [-0.0, 1.378, 3.044], [1.979, 2.808, 3.04], [1.981, 4.257, 1.038], [0.0, 0.004, 5.091], [-0.0, 1.374, 7.142], [1.884, 2.898, 7.145], [1.889, 4.172, 5.072], [-0.0, 5.687, 1.035], [-0.0, 7.058, 3.057], [1.968, 8.478, 3.043], [1.965, 9.873, 1.036], [-0.0, 5.684, 5.076], [0.0, 7.057, 7.128], [1.983, 8.504, 7.141], [1.98, 9.853, 5.075], [3.995, -0.079, 1.115], [3.995, 1.406, 3.055], [6.012, 2.808, 3.04], [6.009, 4.257, 1.038], [3.995, -0.068, 5.013], [3.995, 1.407, 7.131], [6.106, 2.898, 7.145], [6.101, 4.172, 5.072], [3.995, 5.666, 1.017], [3.995, 7.138, 2.96], [6.022, 8.478, 3.043], [6.025, 9.873, 1.036], [3.995, 5.663, 5.09], [3.995, 7.134, 7.218], [6.007, 8.504, 7.141], [6.01, 9.853, 5.075]]}}, "superlattice_before_relaxing": {"cell_A": [[7.99, 0.0, 0.0], [0.0, 11.3, 0.0], [0.0, 0.0, 32.457]], "symbols": ["Mg", "S", "Mg", "S", "Mg", "S", "Mg", "S", "Mg", "S", "Mg", "S", "Mg", "S", "Mg", "S", "Mg", "S", "Mg", "S", "Mg", "Se", "Mg", "S", "Mg", "S", "Mg", "S", "Mg", "S", "Mg", "Se", "Mg", "S", "Mg", "S", "Mg", "S", "Mg", "S", "Mg", "S", "Mg", "S", "Mg", "S", "Mg", "S", "Mg", "S", "Mg", "S", "Mg", "Se", "Mg", "S", "Mg", "S", "Mg", "S", "Mg", "S", "Mg", "Se", "Al", "As", "Al", "As", "Al", "As", "Al", "As", "Al", "As", "Al", "As", "Ga", "As", "Ga", "As", "Al", "As", "Al", "As", "Ga", "Sb", "Al", "As", "Ga", "As", "Al", "As", "In", "As", "Ga", "As", "Al", "As", "Al", "As", "Al", "As", "Al", "As", "Al", "As", "Al", "As", "Ga", "As", "Ga", "As", "Al", "As", "Al", "As", "Ga", "Sb", "Al", "As", "Ga", "As", "Al", "As", "In", "As", "Ga", "As"], "positions_A": [[0.003, 0.028, 0.986], [0.007, 1.429, 3.009], [1.996, 2.852, 3.054], [1.99, 4.239, 1.041], [0.057, 0.041, 5.024], [0.006, 1.429, 7.051], [1.939, 2.909, 7.088], [1.991, 4.268, 5.052], [0.003, 5.635, 1.032], [0.014, 7.038, 3.016], [1.995, 8.459, 3.008], [1.986, 9.881, 1.018], [0.001, 5.683, 5.042], [0.014, 7.028, 7.098], [1.994, 8.476, 7.091], [1.981, 9.836, 5.04], [3.997, 11.272, 1.092], [3.986, 1.43, 3.05], [5.993, 2.839, 3.042], [6.0, 4.235, 1.022], [3.936, 11.282, 5.014], [3.99, 1.429, 7.092], [6.052, 2.903, 7.049], [5.999, 4.274, 5.029], [3.992, 5.625, 0.989], [3.981, 7.032, 2.991], [5.996, 8.403, 2.95], [6.008, 9.881, 1.017], [3.994, 5.678, 5.029], [3.979, 7.036, 7.074], [5.993, 8.414, 7.15], [6.007, 9.835, 5.042], [0.003, 0.028, 9.066], [0.007, 1.429, 11.089], [1.996, 2.852, 11.134], [1.99, 4.239, 9.122], [0.057, 0.041, 13.104], [0.006, 1.429, 15.131], [1.939, 2.909, 15.168], [1.991, 4.268, 13.132], [0.003, 5.635, 9.112], [0.014, 7.038, 11.096], [1.995, 8.459, 11.088], [1.986, 9.881, 9.098], [0.001, 5.683, 13.122], [0.014, 7.028, 15.178], [1.994, 8.476, 15.171], [1.981, 9.836, 13.12], [3.997, 11.272, 9.172], [3.986, 1.43, 11.13], [5.993, 2.839, 11.122], [6.0, 4.235, 9.102], [3.936, 11.282, 13.094], [3.99, 1.429, 15.172], [6.052, 2.903, 15.129], [5.999, 4.274, 13.109], [3.992, 5.625, 9.069], [3.981, 7.032, 11.071], [5.996, 8.403, 11.03], [6.008, 9.881, 9.097], [3.994, 5.678, 13.109], [3.979, 7.036, 15.155], [5.993, 8.414, 15.23], [6.007, 9.835, 13.123], [7.99, 0.006, 17.181], [7.99, 1.378, 19.204], [1.979, 2.808, 19.2], [1.981, 4.257, 17.199], [0.0, 0.004, 21.251], [0.0, 1.374, 23.302], [1.884, 2.898, 23.306], [1.889, 4.172, 21.233], [0.0, 5.687, 17.196], [0.0, 7.058, 19.217], [1.968, 8.478, 19.203], [1.965, 9.873, 17.197], [0.0, 5.684, 21.236], [0.0, 7.057, 23.288], [1.983, 8.504, 23.301], [1.98, 9.853, 21.236], [3.995, 11.221, 17.275], [3.995, 1.406, 19.215], [6.012, 2.808, 19.2], [6.009, 4.257, 17.199], [3.995, 11.232, 21.173], [3.995, 1.407, 23.291], [6.106, 2.898, 23.306], [6.101, 4.172, 21.233], [3.995, 5.666, 17.177], [3.995, 7.138, 19.12], [6.022, 8.478, 19.203], [6.025, 9.873, 17.197], [3.995, 5.663, 21.25], [3.995, 7.134, 23.378], [6.007, 8.504, 23.301], [6.01, 9.853, 21.236], [7.99, 0.006, 25.33], [7.99, 1.378, 27.353], [1.979, 2.808, 27.349], [1.981, 4.257, 25.347], [0.0, 0.004, 29.399], [0.0, 1.374, 31.45], [1.884, 2.898, 31.454], [1.889, 4.172, 29.381], [0.0, 5.687, 25.344], [0.0, 7.058, 27.365], [1.968, 8.478, 27.351], [1.965, 9.873, 25.345], [0.0, 5.684, 29.384], [0.0, 7.057, 31.436], [1.983, 8.504, 31.45], [1.98, 9.853, 29.384], [3.995, 11.221, 25.423], [3.995, 1.406, 27.364], [6.012, 2.808, 27.349], [6.009, 4.257, 25.347], [3.995, 11.232, 29.321], [3.995, 1.407, 31.439], [6.106, 2.898, 31.454], [6.101, 4.172, 29.381], [3.995, 5.666, 25.325], [3.995, 7.138, 27.268], [6.022, 8.478, 27.351], [6.025, 9.873, 25.345], [3.995, 5.663, 29.398], [3.995, 7.134, 31.526], [6.007, 8.504, 31.45], [6.01, 9.853, 29.384]]}, "superlattice_after_relaxing": {"cell_A": [[7.99, 0.0, 0.0], [0.0, 11.3, 0.0], [0.0, 0.0, 32.457]], "symbols": ["Mg", "S", "Mg", "S", "Mg", "S", "Mg", "S", "Mg", "S", "Mg", "S", "Mg", "S", "Mg", "S", "Mg", "S", "Mg", "S", "Mg", "Se", "Mg", "S", "Mg", "S", "Mg", "S", "Mg", "S", "Mg", "Se", "Mg", "S", "Mg", "S", "Mg", "S", "Mg", "S", "Mg", "S", "Mg", "S", "Mg", "S", "Mg", "S", "Mg", "S", "Mg", "S", "Mg", "Se", "Mg", "S", "Mg", "S", "Mg", "S", "Mg", "S", "Mg", "Se", "Al", "As", "Al", "As", "Al", "As", "Al", "As", "Al", "As", "Al", "As", "Ga", "As", "Ga", "As", "Al", "As", "Al", "As", "Ga", "Sb", "Al", "As", "Ga", "As", "Al", "As", "In", "As", "Ga", "As", "Al", "As", "Al", "As", "Al", "As", "Al", "As", "Al", "As", "Al", "As", "Ga", "As", "Ga", "As", "Al", "As", "Al", "As", "Ga", "Sb", "Al", "As", "Ga", "As", "Al", "As", "In", "As", "Ga", "As"], "positions_A": [[0.005, -0.092, 1.053], [0.01, 1.305, 3.068], [1.992, 2.713, 3.014], [1.971, 4.137, 0.978], [0.059, -0.08, 5.071], [0.008, 1.29, 7.098], [1.938, 2.769, 7.072], [1.988, 4.117, 5.031], [0.005, 5.598, 1.005], [0.014, 6.885, 3.061], [1.988, 8.302, 3.026], [1.96, 9.728, 1.031], [-0.001, 5.531, 5.075], [0.013, 6.906, 7.101], [1.996, 8.346, 7.074], [1.982, 9.717, 5.036], [3.995, 11.084, 1.167], [3.984, 1.305, 3.084], [5.997, 2.692, 3.026], [6.021, 4.137, 0.994], [3.935, 11.164, 5.033], [3.989, 1.295, 7.114], [6.054, 2.758, 7.064], [6.001, 4.116, 5.031], [3.991, 5.549, 1.033], [3.98, 6.883, 3.078], [6.0, 8.243, 2.941], [6.034, 9.733, 1.002], [3.995, 5.516, 5.09], [3.981, 6.909, 7.102], [5.993, 8.293, 7.123], [6.007, 9.715, 5.016], [0.003, -0.122, 9.105], [0.008, 1.284, 11.119], [1.992, 2.708, 11.094], [1.987, 4.114, 9.098], [0.057, -0.097, 13.144], [0.008, 1.31, 15.181], [1.938, 2.828, 15.157], [1.985, 4.12, 13.086], [0.006, 5.521, 9.115], [0.013, 6.898, 11.122], [1.99, 8.322, 11.086], [1.983, 9.734, 9.093], [-0.001, 5.53, 13.147], [0.013, 6.91, 15.213], [2.009, 8.38, 15.157], [1.98, 9.71, 13.09], [3.994, 11.118, 9.173], [3.987, 1.293, 11.121], [5.997, 2.695, 11.095], [6.003, 4.116, 9.096], [3.936, 11.142, 13.078], [3.987, 1.319, 15.156], [6.052, 2.813, 15.14], [6.004, 4.121, 13.079], [3.989, 5.503, 9.099], [3.981, 6.899, 11.105], [5.998, 8.269, 11.034], [6.008, 9.736, 9.092], [3.994, 5.511, 13.129], [3.979, 6.902, 15.158], [5.977, 8.319, 15.243], [6.009, 9.704, 13.108], [7.993, 0.085, 17.182], [7.99, 1.515, 19.171], [1.976, 2.951, 19.225], [1.982, 4.339, 17.219], [0.0, 0.144, 21.228], [0.0, 1.517, 23.283], [1.883, 3.042, 23.313], [1.885, 4.321, 21.246], [0.004, 5.735, 17.234], [-0.001, 7.221, 19.175], [1.969, 8.654, 19.182], [1.985, 9.998, 17.155], [-0.0, 5.841, 21.206], [0.0, 7.201, 23.27], [1.985, 8.645, 23.301], [1.98, 9.992, 21.235], [3.992, 11.352, 17.248], [3.996, 1.557, 19.176], [6.015, 2.955, 19.215], [6.009, 4.34, 17.201], [3.995, 11.373, 21.137], [3.995, 1.55, 23.263], [6.107, 3.042, 23.31], [6.106, 4.32, 21.241], [3.992, 5.696, 17.235], [3.997, 7.304, 19.07], [6.022, 8.658, 19.196], [6.005, 10.006, 17.178], [3.995, 5.811, 21.207], [3.995, 7.269, 23.357], [6.005, 8.644, 23.306], [6.011, 9.993, 21.245], [7.991, 0.153, 25.315], [7.991, 1.528, 27.337], [1.981, 2.956, 27.365], [1.98, 4.397, 25.357], [0.0, 0.174, 29.391], [-0.001, 1.462, 31.468], [1.889, 2.942, 31.426], [1.893, 4.314, 29.411], [0.0, 5.826, 25.323], [0.001, 7.2, 27.337], [1.97, 8.623, 27.352], [1.966, 10.019, 25.345], [0.001, 5.831, 29.355], [-0.001, 7.161, 31.412], [1.987, 8.566, 31.368], [1.979, 10.017, 29.383], [3.995, 11.369, 25.406], [3.995, 1.554, 27.349], [6.011, 2.956, 27.367], [6.01, 4.397, 25.356], [3.996, 11.402, 29.319], [3.997, 1.468, 31.502], [6.102, 2.947, 31.435], [6.099, 4.315, 29.415], [3.995, 5.804, 25.314], [3.995, 7.279, 27.26], [6.021, 8.622, 27.348], [6.025, 10.02, 25.345], [3.995, 5.82, 29.403], [3.998, 7.242, 31.569], [6.005, 8.568, 31.354], [6.012, 10.018, 29.374]]}, "run_times": ["r²SCAN+rVV10 relaxation of a strained layer in VASP, 2 runs (32 atoms): 1,657 to 5,594 s each on 16 vCPUs (AMD EPYC).", "r²SCAN and HSE06 levels of a strained layer in VASP, 2 runs (32 atoms): 759 to 1,246 s each on 16 vCPUs (AMD EPYC).", "r²SCAN levels of a strained layer, without and with spin–orbit coupling, in VASP, 2 runs (32 atoms): 574 to 748 s each on 16 vCPUs (AMD EPYC).", "r²SCAN relaxation of the superlattice in VASP, 2 runs (128 atoms): 4,109 to 4,467 s each on 60 vCPUs (AMD EPYC)."]}